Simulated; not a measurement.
{"formula": "NaAcTe2O8", "space_group": "I-4", "property": "effective masses", "method": {"name": "r²SCAN without spin–orbit coupling or phonons, as the bare bands' conductivity masses, averaged over each edge's carriers at 300 K", "program": "The DFT code and BoltzTraP2 26.3.1"}, "notes": ["A carrier's mass is the harmonic mean over directions.", "The distance to the next band is the least at one k-point, among the states within 0.1 eV of the edge.", "Spin–orbit coupling on its heavy atoms can change the masses markedly.", "Coordinates of k are in the reciprocal axes of the conventional cell.", "The remaining notes are on the crystal's structure and ground state.", "The gap in r²SCAN is typically 20 to 30% too narrow, by our tests."], "caution": "Some of these results are doubtful; see the notes after them.", "structure": {"cell": {"a": 5.488, "c": 11.826}, "sites": [["Na", "2a", 0, 0, 0], ["Ac", "2c", 0, 0.5, 0.25], ["Te", "2b", 0, 0, 0.5], ["Te", "2d", 0, 0.5, 0.75], ["O", "8g", 0.1525, 0.2329, 0.4156], ["O", "8g", 0.1499, 0.7382, 0.8323]], "relaxed_in": "r²SCAN", "starting_structure": "a calculated one from the Alexandria database"}, "values": {"electron_mass_mₑ": 0.49, "electron_density_of_states_mass_mₑ": 0.47, "effective_density_of_conduction_states_at_300_K_per_cm3": 8.2e+18, "conduction_bottom_at": "Γ", "distance_to_the_next_conduction_band_eV": 1.78, "hole_mass_mₑ": 14, "hole_masses_by_direction_mₑ": {"in the ab plane": 12, "along c": 21}, "hole_density_of_states_mass_mₑ": 28, "effective_density_of_valence_states_at_300_K_per_cm3": 3.6e+21, "valence_top_at": "Γ", "distance_to_the_next_valence_band_eV": 0.0}, "ground_state": {"method": "r²SCAN", "program": "dft", "energy_above_hull_meV_per_atom": 66, "magnetic_order": "none"}, "notes_on_the_results": {"notes": ["Two bands meet at the valence top, to within 5 meV.", "With spin–orbit coupling the valence top is at a point near k = (0.1, 0.26, 0.99), so the holes' masses may differ from these."], "on_the_method": {"known_error": "We have no test on bands as narrow as its holes', whose masses depend strongly on the functional, and whose real carriers often hop as small polarons, while in our tests the electrons' masses of 12 semiconductors were 8% off HSE06's."}}, "run_times": {"this_property": ["r²SCAN single point with band energies, 3 runs (12 atoms, 75 k-points): from 18 s (bands at 1 k-point) to 37 s (bands at 49 k-points) on 4 vCPUs (Intel Xeon), summing to 77 s.", "r²SCAN single point with band energies, 4 runs (12 atoms, 75 k-points): from 17 s to 41 s (both of those: bands at 320 k-points) on 16 vCPUs, summing to 1.8 min.", "BoltzTraP2, band interpolation and Boltzmann transport (12 atoms, 7 bands, 514 irreducible k-points): 18 s on 4 vCPUs (AMD EPYC).", "Together these used 35 vCPU-minutes."]}}